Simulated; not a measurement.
{"formula": "SrTiPt", "space_group": "P4/nmm", "property": "relaxed structure and formation energy", "method": {"name": "r²SCAN", "program": "dft", "known_error": "On alloys and other crystals with few anions or none in our tests, it missed measured formation enthalpies by 0.05 eV per atom and volumes by 1.5% on average. Its competing phases and elements may have used any of our builds. Put on one zero, their energies agreed within 0.13 meV per atom in nine of ten, but about one magnetic run in fifty ended in another state."}, "notes": ["A learned potential took the relaxation's first steps, and DFT finished it. No distortion of lower symmetry was looked for, except any that an order of spins or orbitals brings, so the crystal may be unstable against one.", "The values with spin–orbit coupling rest on a further run, with no atom moved. All the others leave it out.", "The hull is built from a list of measured and predicted phases of these elements, in the same method. Most of those were relaxed by a learned potential and then loosely by DFT, which in a few left the potential's cell as it was.", "In our tests the cohesive energies of 22 transition metals missed by 0.4 eV per atom on average, and a compound carries its elements' errors in proportion.", "The states at the Fermi level are averaged over about 0.1 eV.", "Our list of phases has no other structure of this formula, so none was compared."], "values": {"formation_energy_eV_per_atom": -0.72, "energy_above_hull_meV_per_atom": 41, "cohesive_energy_eV_per_atom": 4.77, "band_gap_eV": 0.0, "states_at_fermi_level_per_eV_per_atom": 0.85, "unenhanced_sommerfeld_coefficient_mJ_per_K2_per_mol_of_atoms": 2.01, "density_g_per_cm3": 7.34, "volume_Å3_per_atom": 24.93, "magnetic_order": "none", "formation_energy_with_spin_orbit_eV_per_atom": -0.723, "band_gap_with_spin_orbit_eV": 0.0, "states_at_fermi_level_with_spin_orbit_per_eV_per_atom": 0.96, "dimensions_of_bonding": 3, "is_polar": false, "nearest_neighbours_Å": {"Ti–Pt": 2.57, "Sr–Ti": 3.43}, "neighbours": {"Sr": "4 Ti at 3.43 Å, 6 Pt (4 at 3.46, 1 at 3.57 and 1 at 3.83 Å) and 4 Sr at 3.87 Å", "Ti": "4 Pt at 2.57 Å, 4 Ti at 3.18 Å and 4 Sr at 3.43 Å [distorted cuboctahedron]", "Pt": "4 Ti at 2.57 Å and 5 Sr (4 at 3.46 and 1 at 3.57 Å)"}, "lowest_mixture_of_other_formulas": [{"formula": "Sr7Pt3", "space_group": "Pnma", "share_of_atoms": 0.476, "formation_energy_eV_per_atom": -0.664, "structure_is_from": "the Materials Project"}, {"formula": "Ti5Pt3", "space_group": "P-4m2", "share_of_atoms": 0.476, "formation_energy_eV_per_atom": -0.866, "structure_is_by_analogy": true}, {"formula": "Ti3Pt", "space_group": "Pm-3n", "share_of_atoms": 0.048, "formation_energy_eV_per_atom": -0.694, "structure_is_from": "the Materials Project"}], "energy_above_that_mixture_meV_per_atom": 41}, "structure": {"origin_choice": 2, "cell": {"a": 4.494, "c": 7.407}, "sites": [["Sr", "2c", 0.25, 0.25, 0.3505], ["Ti", "2a", 0.75, 0.25, 0], ["Pt", "2c", 0.25, 0.25, 0.833]], "relaxed_in": "r²SCAN", "before_relaxation": {"source": "a calculated one from the Alexandria database", "space_group": "P4/nmm", "origin_choice": 2, "cell": {"a": 4.514, "c": 7.414}, "sites": [["Sr", "2c", 0.25, 0.25, 0.3498], ["Ti", "2a", 0.75, 0.25, 0], ["Pt", "2c", 0.25, 0.25, 0.8317]]}}, "notes_on_the_results": {"notes": ["The formation energy is relative to fcc Sr (ferromagnetic in r²SCAN, unlike the real metal; the moments lower that metal by about 8 meV per Sr atom), ω-Ti (lower in r²SCAN than its usual form) and fcc Pt.", "No lower state came from starting with parallel or opposed spins."]}, "run_times": {"relaxation_and_ground_state": ["The learned potential PET-MAD, first guess at the structure, which DFT may not use (6 atoms): 12 s on 4 vCPUs (Intel Xeon).", "r²SCAN single point, 15 runs: from 7 s (6 atoms, 75 k-points, spin-polarised) to 35 s (12 atoms, 144 k-points, spin-polarised, light settings) on 4 vCPUs (AMD EPYC), summing to 4.2 min.", "r²SCAN single point, 2 runs (12 atoms, spin-polarised, light settings): 11 s (147 k-points) and 19 s (144 k-points) on 16 vCPUs (AMD EPYC).", "r²SCAN relaxation (6 atoms, 294 k-points, 5 steps): 14 s on 4 vCPUs (AMD EPYC).", "r²SCAN single point with band energies (6 atoms, 294 k-points, bands at 160 k-points): 13 s on 4 vCPUs (AMD EPYC).", "r²SCAN single point with density of states (6 atoms, 128 k-points, 1,024-point k-mesh for the density of states): 12 s on 4 vCPUs (AMD EPYC).", "r²SCAN+SOC single point with density of states (6 atoms, 128 k-points, 1,024-point k-mesh for the density of states): 16 s on 16 vCPUs (AMD EPYC).", "Together these used 32 vCPU-minutes."]}}